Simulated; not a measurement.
{"material": "HfO2 with Co on 6.25% of the cation sites and compensating vacancies on 3.12% of the O sites, stress-free", "series": ["HfO2 with 2 X on cation sites and 2 anion vacancies, in a cell of 32 formula units, stress-free: the element X changes", "Fluorite oxides with 2 Co on cation sites and 2 anion vacancies, in a cell of 32 formula units, stress-free: the host changes", "HfO2 with n Co on cation sites and n anion vacancies, in a cell of 32 formula units, stress-free: the number n changes"], "method": "Plane-wave PAW DFT in our DFT code, with static nuclei, in a neutral periodic cell of 32 formula units, Hf30Co2O62. Structures were searched with the learned potential PET-MAD, which also proposed the steps, and relaxed on r²SCAN+rVV10's forces at the k-point (¼, ¼, ¼). Values in r²SCAN, PBEsol and LDA are each relaxed again in that functional, on its own lattice, and HSE06's are single points on the r²SCAN+rVV10 structures. Energies, gaps and charges are taken on four k-points that include Γ, after a search for lower electronic states, which also tries spin in the main method, and in the others if the gap is narrow. A gap is between the last filled and the first empty level there, a defect's included. The smooth cutoff is centred at 570 eV, or 510 eV in HSE06. The cell's edges are free and its angles held. The polar phase's long axis is a, its polar and spacer layers alternate along b, and its polar axis is c. Space groups are those of the pure oxides. The starting state was tested for a plateau by relaxing its atoms further, towards 0.001 eV/Å, and then its cell if they moved, and any fall of over 0.5 meV per formula unit was kept. The reversed states and any minimum on a route weren't tested so. The cations are in one fixed quasi-random arrangement. The moments of Co start high and parallel, and there is no Hubbard U. The search for lower states seldom changes that order, though opposed moments can lie lower, and by unlike amounts in different structures. Coordinations are Hoppe's effective ones, with their weighted bond lengths. The dopants' and vacancies' sites aren't searched again in the reversed state, so it can differ in energy. Uniform reversal is a climbing elastic band on which the rows of anions along c are held in step, as is the ions' net shift along a and b. The atoms are otherwise free. A barrier is its top over the starting state. That top wasn't tested for a second unstable direction, so a lower way may lie beside it. The polarisation is half the charge that a reversal moves along c, by Berry phases. Those phases, and the images' and the reversed state's energies, are at (¼, ¼, ¼). The steepest slope is the field along c at which the band's own path would run downhill throughout. Nothing is relaxed in a field, so it only estimates the intrinsic coercive field. Real films switch by nuclei and moving walls, at lower fields. The free path holds no atoms, and its barrier depends on the cell's size. It was searched with PET-MAD, on which its way between the saddles rests. The other methods have only the saddle that is highest in the main one.", "known_errors": ["The checks against measurements give mean differences, for r²SCAN+rVV10 unless another method is named. Our marks were set beforehand. A value's is in brackets, and changes between compositions or stresses have to be within 50% of their size, with 80% going the right way.", "The polarisation by the tetragonal route, against spontaneous ones inferred from Y-doped HfO2 films: 12% off on 3 values (mark 20%). This met our marks.", "That polarisation, against √3 times the remanent one of (111) HfO2 films with Ce, Y or Zr: 2.1 times as large on 5 values (mark 20%); the changes are 46% off; 2 of 2 go the right way. This missed our marks. A remanent value counts only the part of a film that is polar and switches.", "The steepest slope of a uniform reversal's energy against its polarisation, on the route where it's least, against the coercive fields along c of (111) HfO2 films with Ce, Y or Zr: 7.7 times as large on 5 values (mark 50%). This missed our marks. Films switch by nuclei and moving walls.", "Barriers have no measured values. Other dopants weren't checked, nor the effects of vacancies or strain.", "VASP's r²SCAN+rVV10 differs by 4% on 22 barriers (of 74 meV per formula unit on average).", "In undoped crystals, on 24 barriers (of 106 meV per formula unit on average), the differences from the RPA are 5% for r²SCAN+rVV10, 7% for r²SCAN, 5% for PBEsol, 9% for LDA and 12% for HSE06.", "The free path is searched twice, the second time harder, and the lower sound one is kept. ", "Our DFT code warns that the Berry phases' mesh is coarse, but 2×2×4 k-points changed 15 polarisations by 0.3% at most.", "Another quasi-random arrangement of the dopants changed 48 uniform barriers by 11% on average, and 37 meV per formula unit at most."], "doubts": ["Some of these results are doubtful; see the notes after them."], "starting_state": {"r²SCAN+rVV10": {"a_b_c_A": [5.214, 5.011, 5.065], "volume_per_cation_site_A3": 33.09, "by_element": {"Co": {"coordination": 5.5, "bond_A": 2.114, "bader_charge_e": 1.36}, "Hf": {"coordination": 6.6, "bond_A": 2.123, "bader_charge_e": 2.72}, "O": {"coordination": 3.4, "bond_A": 2.122, "bader_charge_e": -1.36}}, "mean_anion_shifts_from_fluorite_A": {"tetragonal_along_a": 0.335, "polar_along_c": 0.263, "antipolar_along_c": 0.27}, "moment_muB": 6.0}, "gap_eV": {"r²SCAN+rVV10": 2.05, "HSE06": 4.28}}, "uniform_reversal": {"by the tetragonal structure": {"motion": "The threefold oxygens go back through their fluorite sites, and the same layers end polar.", "barrier_meV_per_formula_unit": {"r²SCAN+rVV10": 55.0, "r²SCAN": 56.6, "PBEsol": 52.0, "LDA": 48.6, "HSE06": 51.1}, "polarisation_uC_per_cm2": {"r²SCAN+rVV10": 46.4, "r²SCAN": 44.6, "PBEsol": 46.5, "LDA": 49.0}, "steepest_slope_as_a_field_there_and_back_MV_per_cm": {"r²SCAN+rVV10": [13.8, 9.8], "r²SCAN": [13.6, 8.9], "PBEsol": [13.3, 9.2], "LDA": [12.5, 9.5]}, "reversed_state's_energy_meV_per_formula_unit": {"r²SCAN+rVV10": 18.7, "r²SCAN": 18.9, "PBEsol": 17.5, "LDA": 16.9}, "r²SCAN+rVV10": {"band": "It began as a straight one by the undistorted tetragonal structure, since a band by way of the relaxed tetragonal minimum was higher.", "anions'_mean_travel_against_the_cations_A": 0.509, "effective_charge_of_an_anion_over_that_travel_e": -1.94, "images": {"charge_switched_uC_per_cm2": [0.0, 5.7, 11.6, 18.0, 25.0, 32.8, 43.7, 53.1, 63.0, 72.3, 80.2, 86.9, 92.7], "energy_meV_per_formula_unit": [0.0, 6.5, 22.2, 38.6, 48.7, 51.5, 49.9, 51.8, 55.0, 50.6, 38.1, 24.8, 18.7], "largest_force_left_eV_per_A": 0.08}}, "top": {"r²SCAN+rVV10": {"a_b_c_A": [5.176, 5.047, 5.049], "volume_per_cation_site_A3": 32.97, "by_element": {"Co": {"coordination": 5.4, "bond_A": 2.105, "bader_charge_e": 1.38}, "Hf": {"coordination": 6.4, "bond_A": 2.125, "bader_charge_e": 2.73}, "O": {"coordination": 3.3, "bond_A": 2.124, "bader_charge_e": -1.37}}, "mean_anion_shifts_from_fluorite_A": {"tetragonal_along_a": 0.263, "polar_along_c": -0.079, "antipolar_along_c": -0.076}, "moment_muB": 6.0}, "gap_eV": {"r²SCAN+rVV10": 2.33, "HSE06": 4.71}}}, "with the layers changing roles": {"motion": "The spacer layers turn polar as the polar ones turn into spacers. Halfway is the Pbcn structure, or the tetragonal one where the antipolar shift vanishes.", "barrier_meV_per_formula_unit": {"r²SCAN+rVV10": 73.1, "r²SCAN": 71.9, "PBEsol": 69.1, "LDA": 69.0, "HSE06": 68.1}, "polarisation_uC_per_cm2": {"r²SCAN+rVV10": 48.5, "r²SCAN": 46.3, "PBEsol": 48.3, "LDA": 51.0}, "steepest_slope_as_a_field_there_and_back_MV_per_cm": {"r²SCAN+rVV10": [13.6, 9.5], "r²SCAN": [13.6, 9.2], "PBEsol": [12.9, 8.4], "LDA": [12.6, 8.4]}, "reversed_state's_energy_meV_per_formula_unit": {"r²SCAN+rVV10": 41.4, "r²SCAN": 41.9, "PBEsol": 42.3, "LDA": 43.6}, "antipolar_shift_near_halfway_A": {"r²SCAN+rVV10": 0.01, "r²SCAN": 0.02, "PBEsol": 0.01, "LDA": 0.01}, "r²SCAN+rVV10": {"anions'_mean_travel_against_the_cations_A": 0.53, "effective_charge_of_an_anion_over_that_travel_e": -1.95, "images": {"charge_switched_uC_per_cm2": [0.0, 4.1, 8.7, 14.0, 20.2, 27.5, 36.6, 45.8, 56.2, 64.5, 71.4, 79.6, 85.8, 91.5, 96.9], "energy_meV_per_formula_unit": [0.0, 3.7, 14.4, 29.2, 42.4, 50.5, 52.0, 51.4, 59.5, 69.5, 73.1, 67.1, 55.8, 45.7, 41.4], "largest_force_left_eV_per_A": 0.07}}, "top": {"r²SCAN+rVV10": {"a_b_c_A": [5.182, 5.062, 5.051], "volume_per_cation_site_A3": 33.12, "by_element": {"Co": {"coordination": 5.1, "bond_A": 2.097, "bader_charge_e": 1.37}, "Hf": {"coordination": 6.3, "bond_A": 2.12, "bader_charge_e": 2.73}, "O": {"coordination": 3.3, "bond_A": 2.121, "bader_charge_e": -1.36}}, "mean_anion_shifts_from_fluorite_A": {"tetragonal_along_a": 0.285, "polar_along_c": -0.122, "antipolar_along_c": 0.116}, "moment_muB": 6.0}, "gap_eV": {"r²SCAN+rVV10": 2.11, "HSE06": 4.42}}}, "across the cation planes": {"motion": "The threefold oxygens go on through a plane of cations, by the Pbcm structure. That moves charge the opposite way to the other two routes.", "barrier_meV_per_formula_unit": {"r²SCAN+rVV10": 148.7, "r²SCAN": 158.5, "PBEsol": 145.8, "LDA": 142.1, "HSE06": 173.7}, "polarisation_uC_per_cm2": {"r²SCAN+rVV10": 65.6, "r²SCAN": 66.8, "PBEsol": 65.8, "LDA": 65.5}, "steepest_slope_as_a_field_there_and_back_MV_per_cm": {"r²SCAN+rVV10": [17.0, 17.1], "r²SCAN": [18.0, 17.9], "PBEsol": [16.8, 16.9], "LDA": [16.7, 16.8]}, "reversed_state's_energy_meV_per_formula_unit": {"r²SCAN+rVV10": 0.1, "r²SCAN": 0.1, "PBEsol": 0.1, "LDA": 0.1}, "r²SCAN+rVV10": {"anions'_mean_travel_against_the_cations_A": 0.7, "effective_charge_of_an_anion_over_that_travel_e": -2.0, "images": {"charge_switched_uC_per_cm2": [0.0, 7.7, 17.6, 30.5, 46.9, 65.6, 84.2, 100.5, 113.5, 123.4, 131.1], "energy_meV_per_formula_unit": [0.0, 9.4, 37.5, 82.4, 128.0, 148.6, 128.2, 83.3, 37.6, 9.5, 0.1], "largest_force_left_eV_per_A": 0.08}}, "top": {"r²SCAN+rVV10": {"a_b_c_A": [5.237, 4.976, 4.987], "volume_per_cation_site_A3": 32.49, "by_element": {"Co": {"coordination": 4.8, "bond_A": 2.045, "bader_charge_e": 1.34}, "Hf": {"coordination": 6.1, "bond_A": 2.11, "bader_charge_e": 2.71}, "O": {"coordination": 3.1, "bond_A": 2.097, "bader_charge_e": -1.36}}, "mean_anion_shifts_from_fluorite_A": {"tetragonal_along_a": 0.336, "polar_along_c": 0.603, "antipolar_along_c": 0.603}, "moment_muB": 6.0}, "gap_eV": {"r²SCAN+rVV10": 1.96, "HSE06": 4.07}}}}, "easiest_uniform_route": {"r²SCAN+rVV10": "by the tetragonal structure", "r²SCAN": "by the tetragonal structure", "PBEsol": "by the tetragonal structure", "LDA": "by the tetragonal structure", "HSE06": "by the tetragonal structure"}, "lowest_free_path_found": {"search": "PET-MAD relaxed 14 paths, towards 3 reversed states. The one that was kept, by its r²SCAN+rVV10 top, began as the route across the cation planes, taken by single rows of oxygen. It has 7 high summits in PET-MAD, of which r²SCAN+rVV10 refined 2.", "barrier_meV_per_formula_unit": {"r²SCAN+rVV10": 32.7, "r²SCAN": 37.6, "PBEsol": 33.7, "LDA": 31.8, "HSE06": 42.5}, "PET-MAD": {"deepest_well_on_the_way_under_both_polar_states_meV_per_formula_unit": 10}, "r²SCAN+rVV10": {"barrier_eV_per_cell": 1.05, "barrier_over_the_lowest_uniform_one": 0.59, "rows_of_oxygen_at_the_top": {"under a fifth of the way": 5, "on their way": 2, "over four fifths of the way": 1}}, "top": {"r²SCAN+rVV10": {"a_b_c_A": [5.199, 4.984, 5.061], "volume_per_cation_site_A3": 32.78, "by_element": {"Co": {"coordination": 5.4, "bond_A": 2.111, "bader_charge_e": 1.36}, "Hf": {"coordination": 6.6, "bond_A": 2.123, "bader_charge_e": 2.72}, "O": {"coordination": 3.4, "bond_A": 2.121, "bader_charge_e": -1.36}}, "mean_anion_shifts_from_fluorite_A": {"tetragonal_along_a": 0.339, "polar_along_c": 0.439, "antipolar_along_c": 0.446}, "moment_muB": 6.0}, "gap_eV": {"r²SCAN+rVV10": 2.0, "HSE06": 4.25}}}, "changes": {"from": "HfO2, stress-free", "the barrier to uniform reversal by the tetragonal structure, in meV per formula unit": {"r²SCAN+rVV10": -30.6, "r²SCAN": -28.0, "PBEsol": -27.8, "LDA": -30.3, "HSE06": -29.1, "methods_agree_on_the_sign": "yes"}, "the barrier to uniform reversal with the layers changing roles, in meV per formula unit": "Not compared, as the two cases' bands pass by different structures halfway.", "the barrier to uniform reversal across the cation planes, in meV per formula unit": {"r²SCAN+rVV10": -19.0, "r²SCAN": -23.5, "PBEsol": -24.7, "LDA": -24.1, "HSE06": -26.4, "methods_agree_on_the_sign": "yes"}, "the barrier on the lowest free path found, in meV per formula unit": {"r²SCAN+rVV10": -28.2, "r²SCAN": -27.8, "PBEsol": -26.3, "LDA": -27.9, "methods_agree_on_the_sign": "yes"}, "the polarisation that reverses by the tetragonal structure, in μC/cm²": {"r²SCAN+rVV10": -7.5, "r²SCAN": -7.6, "PBEsol": -7.9, "LDA": -7.9, "methods_agree_on_the_sign": "yes"}, "the polarisation that reverses across the cation planes, in μC/cm²": {"r²SCAN+rVV10": -2.6, "r²SCAN": -2.5, "PBEsol": -1.9, "LDA": -1.9, "methods_agree_on_the_sign": "yes"}}, "r²SCAN+rVV10_structure_at_the_top_by_the_tetragonal_structure": {"cell_A": [[10.352, 0.0, 0.0], [0.0, 10.093, 0.0], [0.0, 0.0, 10.098]], "fractional_positions": {"Co": "0.9939 0.0130 0.0466; 0.2450 0.5136 0.2878", "Hf": "0.9987 0.0054 0.5264; 0.0063 0.2464 0.2714; 0.0032 0.2480 0.7803; 0.9946 0.5060 0.0332; 0.9979 0.4925 0.5118; 0.0098 0.7512 0.2713; 0.0251 0.7339 0.7623; 0.2519 0.0000 0.2689; 0.2550 0.9926 0.7686; 0.2266 0.2270 0.0114; 0.2378 0.2531 0.5198; 0.2606 0.5012 0.7809; 0.2409 0.7419 0.0312; 0.2487 0.7472 0.5163; 0.4908 0.0086 0.0220; 0.4909 0.0048 0.5212; 0.5023 0.2421 0.2787; 0.4986 0.2585 0.7678; 0.5057 0.5154 0.0123; 0.4883 0.4977 0.5096; 0.5044 0.7415 0.2731; 0.5125 0.7529 0.7608; 0.7574 0.0046 0.2703; 0.7479 0.0196 0.7619; 0.7355 0.2474 0.0238; 0.7463 0.2559 0.5189; 0.7522 0.5064 0.2768; 0.7660 0.5162 0.7738; 0.7428 0.7539 0.0296; 0.7588 0.7571 0.5233", "O": "0.1370 0.1186 0.1537; 0.1024 0.1244 0.3981; 0.1463 0.1186 0.6465; 0.0983 0.1111 0.9016; 0.0969 0.3616 0.1288; 0.1412 0.3771 0.3927; 0.0883 0.3643 0.6362; 0.1576 0.3548 0.8766; 0.1385 0.6163 0.1486; 0.1017 0.6317 0.4034; 0.1573 0.6216 0.6494; 0.1121 0.6050 0.8955; 0.0998 0.8660 0.1360; 0.1573 0.8730 0.3867; 0.1040 0.8690 0.6327; 0.1585 0.8515 0.8772; 0.3832 0.1499 0.1406; 0.3515 0.1288 0.3969; 0.3956 0.1269 0.6481; 0.3470 0.1237 0.8930; 0.3919 0.3804 0.3736; 0.3430 0.3772 0.6392; 0.3984 0.3816 0.9022; 0.3924 0.6198 0.1449; 0.3601 0.6348 0.3984; 0.4072 0.6214 0.6498; 0.3617 0.6354 0.8963; 0.3435 0.8906 0.1249; 0.4087 0.8863 0.3772; 0.3545 0.8752 0.6321; 0.4222 0.8913 0.8732; 0.6357 0.1164 0.1470; 0.6055 0.1146 0.3962; 0.6409 0.1360 0.6454; 0.5959 0.1324 0.8962; 0.5655 0.3619 0.1281; 0.6465 0.3646 0.3783; 0.5893 0.3748 0.6298; 0.6556 0.3821 0.8828; 0.6428 0.6177 0.1461; 0.6053 0.6151 0.3958; 0.6598 0.6365 0.6487; 0.6144 0.6340 0.8947; 0.5881 0.8620 0.1263; 0.6620 0.8577 0.3748; 0.6070 0.8824 0.6315; 0.6836 0.8791 0.8836; 0.8802 0.1484 0.1510; 0.8529 0.1253 0.4016; 0.8948 0.1348 0.6450; 0.8466 0.1384 0.8915; 0.8301 0.3992 0.1219; 0.8936 0.3780 0.3796; 0.8378 0.3913 0.6297; 0.9123 0.4020 0.8770; 0.8906 0.6387 0.1487; 0.8536 0.6272 0.3981; 0.9088 0.6279 0.6410; 0.8677 0.6645 0.8907; 0.8466 0.8967 0.1196; 0.9063 0.8820 0.3878; 0.8593 0.8834 0.6540"}}, "notes_on_the_results": {"doubts": ["In r²SCAN the band by the tetragonal structure turns sharply at its highest image, which thus wasn't climbing when the band ended. So that barrier is only that image's height, and may be no saddle's."]}, "run_times": ["tighter r²SCAN+rVV10 relaxations of the phases in our DFT code, 15 runs (94 atoms): 210 to 2,159 s each on 8 vCPUs (AMD EPYC, Intel Xeon).", "one route's r²SCAN+rVV10 relaxations and elastic bands in our DFT code, with starts and steps from PET-MAD, 4 runs (94 atoms): 2,699 to 9,019 s each on 4 vCPUs (AMD EPYC).", "a search for paths with PET-MAD, and its r²SCAN+rVV10 saddles in our DFT code, 2 runs (94 atoms): 1,350 to 2,207 s each on 16 vCPUs (AMD EPYC).", "r²SCAN+rVV10 single points in our DFT code, with a search for lower electronic states and Bader charges (94 atoms): 1,849 s on 16 vCPUs (AMD EPYC).", "the phases, bands and saddle relaxed again in r²SCAN, in our DFT code, with steps from PET-MAD (94 atoms): 5,807 s on 8 vCPUs (AMD EPYC).", "tighter r²SCAN relaxations of the phases in our DFT code (94 atoms): 2,513 s on 8 vCPUs (Intel Xeon).", "r²SCAN single points in our DFT code, with a search for lower electronic states (94 atoms): 2,535 s on 16 vCPUs (AMD EPYC).", "the phases, bands and saddle relaxed again in PBEsol, in our DFT code, with steps from PET-MAD (94 atoms): 3,191 s on 8 vCPUs (AMD EPYC).", "tighter PBEsol relaxations of the phases in our DFT code (94 atoms): 462 s on 8 vCPUs (AMD EPYC).", "PBEsol single points in our DFT code, with a search for lower electronic states (94 atoms): 765 s on 16 vCPUs (AMD EPYC).", "the phases, bands and saddle relaxed again in LDA, in our DFT code, with steps from PET-MAD (94 atoms): 2,630 s on 8 vCPUs (AMD EPYC).", "tighter LDA relaxations of the phases in our DFT code (94 atoms): 1,465 s on 8 vCPUs (Intel Xeon).", "LDA single points in our DFT code, with a search for lower electronic states (94 atoms): 480 s on 16 vCPUs (AMD EPYC).", "HSE06 single points in our DFT code, with a search for lower electronic states (94 atoms): 302 s on one H200.", "r²SCAN+rVV10 single points in our DFT code, with a search for lower electronic states and Berry phases (94 atoms): 4,216 s on 16 vCPUs (AMD EPYC).", "r²SCAN single points in our DFT code, with a search for lower electronic states and Berry phases (94 atoms): 5,601 s on 16 vCPUs (AMD EPYC).", "PBEsol single points in our DFT code, with a search for lower electronic states and Berry phases (94 atoms): 2,553 s on 16 vCPUs (AMD EPYC).", "LDA single points in our DFT code, with a search for lower electronic states and Berry phases (94 atoms): 1,677 s on 16 vCPUs (AMD EPYC).", "r²SCAN+rVV10 single points in our DFT code, with a search for lower electronic states, 2 runs (94 atoms): 1,274 to 1,366 s each on 8 vCPUs (AMD EPYC)."]}